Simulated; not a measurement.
{"formula": "NaBiSnS3", "space_group": "P2_1/m", "property": "Mössbauer parameters", "of": {"nucleus": "119Sn"}, "method": {"name": "r²SCAN+rVV10", "program": "dft", "known_error": "In our tests its isomer shifts missed 27 measured ones by 0.12 mm/s on average, and its splittings were typically a quarter off, and too large for tin(II)."}, "notes": ["The parameters are for atoms at rest. Velocities are for the γ ray of 23.87 keV. The splitting has the sign of eQVzz, for the excited level's tabulated quadrupole moment Q of −132 mb (Stone, IAEA, INDC(NDS)-0833, 2021).", "The isomer shift is against CaSnO₃ or SnO₂, from the density at the nucleus by a straight line that is fitted to the measured shifts of 27 sites. How well it ranks similar crystals hasn't been tested.", "Spin–orbit coupling is left out, which can move the gradients at and beside Bi and Sn. In our tests it moved some heavy elements' by next to nothing, and Bi's in Bi₂Se₃ by over half.", "The remaining notes are on the crystal's structure and ground state.", "Without spin–orbit coupling, the gap in r²SCAN+rVV10 of a compound of Pb, Bi or Po can be far wider than the real one, as it is in PbTe and Bi₂Te₃.", "With spin–orbit coupling a gap in r²SCAN+rVV10 is usually too narrow, so it needn't be nearer the real one than the gap without."], "structure": {"cell": {"a": 6.852, "b": 3.938, "c": 11.501, "beta": 104.08}, "sites": [["Na", "2e", 0.0636, 0.25, 0.1662], ["Bi", "2e", 0.5544, 0.25, 0.15], ["Sn", "2e", 0.3168, 0.25, 0.5465], ["S", "2e", 0.2309, 0.25, 0.9476], ["S", "2e", 0.6275, 0.25, 0.7402], ["S", "2e", 0.8591, 0.25, 0.367]], "relaxed_in": "r²SCAN+rVV10", "starting_structure": "a calculated one from the Alexandria database"}, "values": {"sites": {"Sn": {"isomer_shift_mm_per_s": 3.17, "quadrupole_splitting_mm_per_s": 1.16, "Vzz_1e21_V_per_m2": -13.7, "asymmetry": 0.37, "Vzz_axis": "at 54° to its shortest bond (to S)"}}}, "ground_state": {"method": "r²SCAN+rVV10", "program": "dft", "energy_above_hull_meV_per_atom": 55, "magnetic_order": "none"}, "notes_on_the_results": {"notes": ["By Löwdin's projections, Sn's valence shell holds 1.75 s and 1.80 p electrons, of which the p orbital along the axis of Vzz holds 0.72 electrons, and the two across it 0.54 each on average. These counts move charge from anions to cations, so they compare only between sites with like neighbours, and to about 0.03 electron. In our tests an imbalance of under 0.2 electron followed the gradient poorly. In a few test crystals an s electron was worth about +3.6 mm/s of shift, and a p electron −0.4."]}, "run_times": {"this_property": ["r²SCAN+rVV10 single point with electric field gradients (12 atoms, 144 k-points): 10 s on 16 vCPUs (Intel Xeon).", "r²SCAN+rVV10 single point (12 atoms, 144 k-points): 9 s on 16 vCPUs (Intel Xeon).", "Together these used 5.1 vCPU-minutes."]}}